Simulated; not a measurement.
{"formula": "Li3TiF6", "space_group": "C2/c", "property": "effective masses", "method": {"name": "r²SCAN+U without spin–orbit coupling or phonons, as the bare bands' conductivity masses, averaged over each edge's carriers at 300 K", "program": "The DFT code and BoltzTraP2 26.3.1"}, "notes": ["A carrier's mass is the harmonic mean over directions.", "The distance to the next band is the least at one k-point, among the states within 0.1 eV of the edge.", "A density-of-states mass is that of one band with both spins which would hold as many carriers.", "The moments are held in their order, which a real crystal may have lost at 300 K. Another order, even of nearly the same energy, can halve or double a heavy mass.", "Values are capped at 50 mₑ. A heavier mass is only rough, and the interpolation's noise can make it far too light.", "These masses can depend strongly on the U, and with the same U two codes differed by a quarter in one of our tests. Real carriers in such a crystal may hop as small polarons, which are left out.", "Coordinates of k are in the reciprocal axes of the conventional cell.", "The remaining notes are on the crystal's structure and ground state.", "In our tests on five chlorides and bromides, the gap in r²SCAN with a U was up to 1.5 eV too narrow. We have tested no fluoride, whose gap may be several eV too narrow.", "r²SCAN+U can choose the wrong magnetic order, or give one to a crystal that really has none.", "A U can give moments to a compound with one d electron that really has none, as it does the metal SrVO₃, and VO₂, whose ions really pair."], "caution": "Some of these results are doubtful; see the notes after them.", "structure": {"cell": {"a": 14.284, "b": 8.779, "c": 10.047, "beta": 97.86}, "sites": [["Li", "4e", 0, 0.1929, 0.25], ["Li", "8f", 0.0154, 0.3477, 0.5159], ["Li", "8f", 0.1414, 0.1555, 0.7815], ["Li", "8f", 0.1701, 0.3031, 0.0454], ["Li", "8f", 0.203, 0.1432, 0.428], ["Ti", "4a", 0, 0, 0], ["Ti", "8f", 0.1596, 0.4978, 0.2882], ["F", "8f", 0.0748, 0.1694, 0.4289], ["F", "8f", 0.075, 0.0005, 0.1729], ["F", "8f", 0.0772, 0.1713, 0.9385], ["F", "8f", 0.0801, 0.4897, 0.9366], ["F", "8f", 0.0857, 0.3346, 0.181], ["F", "8f", 0.0959, 0.3403, 0.6846], ["F", "8f", 0.2316, 0.3299, 0.8839], ["F", "8f", 0.2393, 0.3446, 0.3901], ["F", "8f", 0.2497, 0.0249, 0.8501]], "relaxed_in": "r²SCAN+U (U = 1.4 eV on Ti)", "starting_structure": "a calculated one from the Materials Project"}, "values": {"electron_mass_mₑ": "over 50", "electron_masses_by_direction_mₑ": {"along [101]": "over 50", "along b": "over 50", "at 20° from [10−1]": "over 50"}, "electron_density_of_states_mass_mₑ": 36, "effective_density_of_conduction_states_at_300_K_per_cm3": 5.5e+21, "conduction_bottom_at": "Γ", "distance_to_the_next_conduction_band_of_its_spin_eV": 0.0, "distance_to_the_conduction_bottom_of_the_other_spin_eV": 0.68, "hole_mass_mₑ": "over 50", "hole_masses_by_direction_mₑ": {"at 6° from [101]": "over 50", "at 14° from [10−1]": "over 50", "along b": "over 50"}, "hole_density_of_states_mass_mₑ": 26, "effective_density_of_valence_states_at_300_K_per_cm3": 3.4e+21, "valence_top_at": "zone-boundary point k = (1, 0, 0)", "distance_to_the_next_valence_band_of_its_spin_eV": 0.0, "distance_to_the_valence_top_of_the_other_spin_eV": "over 3"}, "ground_state": {"method": "r²SCAN+U", "program": "dft", "energy_above_hull_meV_per_atom": 2, "magnetic_order": "ferromagnetic", "kind_of_order_is_decided_in_this_method": false}, "notes_on_the_results": {"notes": ["The conduction band comes within 0.02 eV of its bottom at the zone-boundary point k = (1, 0, 0) too.", "Electrons, whose edge lies at Γ: 1100 mₑ along [101], 1500 along b and 2100 at 20° from [10−1], with a harmonic mean of 1400. Their band comes within 0.02 eV of that edge at the zone-boundary point k = (1, 0, 0), where the gap counts as direct. Their density-of-states mass, that of one band with both spins which would hold as many carriers as all their valleys do, is 36.3 mₑ. At the edge's own wavevector, the next band of its spin lies 0.01 eV higher. Among the states within 0.1 eV of the edge, that vertical distance falls to zero. The other spin's edge lies about 0.68 eV higher.", "Holes, whose edge lies at the zone-boundary point k = (1, 0, 0): 280 mₑ at 6° from [101], 1200 at 14° from [10−1] and 1600 along b, with a harmonic mean of 590. Their density-of-states mass, that of one band with both spins which would hold as many carriers as all their valleys do, is 26.2 mₑ. At the edge's own wavevector, the next band of its spin lies 0.02 eV lower. Among the states within 0.1 eV of the edge, that vertical distance falls to zero. The other spin's edge lies about 4.40 eV lower.", "The interpolation failed our checks on a uniform k-mesh of 84 points, so these masses are from one of 675, with any finer points near the band edges.", "The remaining notes are on the crystal's structure and ground state.", "The magnetic order is undecided, since the lowest states are too close to rank with confidence."], "on_the_method": {"known_error": "We have no test on magnets or on bands as narrow as its electrons' and holes', whose masses depend strongly on the functional and the U, and whose real carriers often hop as small polarons."}}, "run_times": {"this_property": ["r²SCAN+U single point with band energies, 15 runs (60 atoms, 72 k-points, spin-polarised): from 33 s (bands at 1 k-point) to 4.7 min (bands at 320 k-points) on 16 vCPUs (AMD EPYC), summing to 37 min.", "BoltzTraP2, band interpolation and Boltzmann transport, 3 runs (60 atoms, 18 bands): from 5 s (28 irreducible k-points) to 6 s (72 irreducible k-points) on 4 vCPUs (AMD EPYC), summing to 16 s.", "Together these used 10 vCPU-hours."]}}